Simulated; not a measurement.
{"molecule": "[CuCl]2", "what": "The cross section and rate for the ionisation of copper monochloride dimer by electrons, with its polarisability, in the gas", "formula": "Cl2Cu2", "about": "Each species is calculated as one molecule in vacuum, in its lowest form found. Molecules are chosen to fill series, and some have never been made.", "series": ["The ions of the dimer of CuX, in the gas"], "method": {"structure": "The lowest form found of the neutral, a singlet, from starts that the learned potential OrbMol-v2 proposed. It was relaxed in ωB97X-D3(BJ), in PySCF.", "cross_section": "The binary-encounter-Bethe (BEB) model of Kim and Rudd (Phys. Rev. A 50, 3954), a formula with no fitted constant, on the binding and kinetic energies of Hartree–Fock orbitals from PySCF 2.15.1. Those are in def2-TZVP. The level with the largest share (88%) of the orbital that ωB97X-D3(BJ)'s ion lacks is moved to ωB97M-V's vertical ionisation energy, as is any that lies above that, and the others keep Hartree–Fock's energies, which are often too deep. The rates depend strongly on those levels, so they're rougher than the peak. It's the total over all the ions that a collision gives, but leaves out excitation followed by autoionisation. Orbitals of like energies are listed together. Atoms beyond Ne have that basis uncontracted, and SBKJC core potentials, after Huo and Kim (Chem. Phys. Lett. 319, 576). Ionisation from those cores is left out.", "on_G₀W₀'s_levels": "The same sum, on ωB97X-D3(BJ)'s orbitals in that basis, with their binding energies from PySCF's G₀W₀ (density-fitted, by analytic continuation), and with no level moved. Each estimates a band of the photoelectron spectrum, without spin–orbit coupling, though beyond about 20 eV a real band often breaks up into satellites. Levels that DFT puts deeper than 40 eV only keep DFT's energies, and are marked so. A level's make-up is Löwdin's, in the free atoms' orbitals.", "dipole_and_polarisability": "ωB97M-V without its VV10 term, in PySCF, with all electrons in x2c-TZVPPall and diffuse functions. The polarisability is the electronic part alone, from the dipole in small static fields."}, "checks_against_measurements": ["On 1 measured peak cross section of a transition metal's compound, BEB on Hartree–Fock's levels is off by 0.30 Å² (2.0%), but that is too few to judge. BEB on G₀W₀'s levels is off by 9.7%.", "The rates, and the cross sections away from the peak, aren't checked.", "On 23 measured first photoelectron bands of transition metals' compounds (mostly closed shells), G₀W₀ is off by a mean of 0.25 eV (2.6%) and at most 0.7 eV, which passes the limit of 5% that was set beforehand. Their deeper levels aren't checked.", "On 16 measured polarisabilities (of hydrides, halides, three metallocenes and OsO4), ωB97M-V is off by a mean of 0.31 Å³ (3.6%), which passes the limit of 6% that was set beforehand, as do its trends. It had no case like this one, so this counts as unchecked."], "vertical_ionisation_energy_eV": {"ωB97M-V": 9.28, "PBE0-D3(BJ)": 8.99, "r²SCAN-D4": 8.61, "B2GP-PLYP-D3(BJ)": 9.17, "CCSD(T)": 9.41}, "Hartree–Fock_orbitals_[binding_eV,kinetic_eV,electrons]": [[10.7, 100.7, 2, "moved to the ionisation energy"], [11.2, 118.6, 2], [11.3, 66.7, 2], [11.8, 44.7, 2], [12.1, 46.0, 2], [12.9, 107.8, 2], [13.8, 257.7, 4], [14.1, 245.2, 4], [14.2, 214.7, 2], [14.7, 218.3, 4], [14.8, 164.6, 2], [15.3, 182.0, 4], [28.4, 15.5, 4], [92.6, 137.0, 12], [141.2, 71.9, 4]], "BEB_cross_section_Å²": {"10 eV": 0.0485, "12 eV": 0.278, "15 eV": 1.35, "20 eV": 3.53, "30 eV": 6.57, "50 eV": 9.69, "70 eV": 10.8, "100 eV": 11.3, "200 eV": 10.3, "500 eV": 7.06, "1000 eV": 4.62}, "its_peak": {"eV": 104, "Å²": 11.3}, "BEB_rate_coefficient_for_Maxwellian_electrons_m³_per_s": {"kT = 2 eV": {"value": 2.1e-16, "with_the_methods'_highest_and_lowest_ionisation_energies": [2.1e-16, 2.6e-16]}, "kT = 3 eV": {"value": 1.8e-15, "with_the_methods'_highest_and_lowest_ionisation_energies": [1.8e-15, 2e-15]}, "kT = 5 eV": {"value": 1.2e-14, "with_the_methods'_highest_and_lowest_ionisation_energies": [1.2e-14, 1.3e-14]}, "kT = 10 eV": {"value": 6.8e-14, "with_the_methods'_highest_and_lowest_ionisation_energies": [6.7e-14, 7e-14]}}, "on_G₀W₀'s_levels": {"G₀W₀_levels_[binding_eV,kinetic_eV,electrons,make-up]": [[9.2, 168.6, 2, "54% Cu 3d, 44% Cl 3p"], [9.2, 208.7, 2, "70% Cu 3d, 23% Cl 3p"], [9.8, 165.4, 2, "53% Cu 3d, 47% Cl 3p"], [10.2, 227.0, 2, "85% Cu 3d"], [10.4, 229.7, 2, "88% Cu 3d"], [10.4, 259.8, 6, "99% Cu 3d"], [10.6, 154.7, 2, "54% Cu 3d, 46% Cl 3p"], [11.0, 226.2, 2, "91% Cu 3d"], [12.0, 56.6, 2, "84% Cl 3p"], [12.1, 115.3, 4, "53% Cl 3p, 46% Cu 3d"], [12.9, 76.8, 2, "64% Cl 3p, 30% Cu 3d"], [13.0, 107.9, 2, "54% Cl 3p, 44% Cu 3d"], [13.5, 50.0, 2, "72% Cl 3p"], [24.2, 15.5, 4, "92% Cl 3s"], [79.1, 136.8, 12, "100% Cu 3p", "DFT's"], [122.9, 71.8, 4, "100% Cu 3s", "DFT's"]], "BEB_cross_section_Å²": {"10 eV": 0.0696, "12 eV": 0.6, "15 eV": 2.14, "20 eV": 4.62, "30 eV": 8.12, "50 eV": 11.6, "70 eV": 13.0, "100 eV": 13.5, "200 eV": 12.4, "500 eV": 8.6, "1000 eV": 5.64}, "its_peak": {"eV": 106, "Å²": 13.5}, "BEB_rate_coefficient_for_Maxwellian_electrons_m³_per_s": {"kT = 2 eV": 3.5e-16, "kT = 3 eV": 2.7e-15, "kT = 5 eV": 1.7e-14, "kT = 10 eV": 8.5e-14}, "agreement": "Its first level, at 9.21 eV, is 1% below ωB97M-V's vertical ionisation energy without its spin–orbit shift. Its peak is 20% above that on Hartree–Fock's levels, and its rate at kT = 3 eV is 48% above theirs."}, "in_ωB97M-V": {"dipole_moment_D": 0.01, "mean_polarisability_Å³": 10.0}, "atoms_in_ωB97X-D3(BJ)_Å": "Cu 0.000 0.000 0.000; Cl -1.322 1.268 -1.328; Cu -1.986 -0.877 -1.051; Cl -0.666 -2.145 0.279", "run_times": ["ωB97X-D3(BJ) relaxations of a neutral species, with its vibrations, and its single points in four functionals and with spin–orbit coupling, and its ions at that structure, its Hartree–Fock orbitals and its dipole in small fields, in PySCF (4 atoms): 430 s on 4 vCPUs (AMD EPYC).", "ωB97X-D3(BJ) single points of a neutral and its cation, with the neutral's Hartree–Fock orbitals and G0W0 levels, in PySCF (4 atoms): 67 s on 4 vCPUs (AMD EPYC)."]}